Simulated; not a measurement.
{"formula": "Ba2ScHO3", "space_group": "P4/nmm", "property": "refractive index and optical absorption", "method": {"name": "r²SCAN by independent particles, moved to HSE06's gap, without excitons, local fields, phonons or spin–orbit coupling", "program": "dft", "known_error": "In our tests on 54 crystals with direct gaps over 1.2 eV, it missed the refractive index measured below the gap by 3% on average, while Abbe numbers were about a quarter too high, and absorption near the edge was often only half the measured."}, "notes": ["Coordinates of k are in the reciprocal axes of the conventional cell.", "The remaining notes are on the crystal's structure and ground state.", "The gap in r²SCAN is typically 20 to 30% too narrow, by our tests."], "values": {"refractive_index_at_long_wavelengths": 1.95, "electronic_permittivity": 3.82, "refractive_index_at_589_nm": 2.0, "refractive_index_at_589_nm_by_polarisation": {"across c": 1.99, "along c": 2.02}, "birefringence_at_long_wavelengths": 0.031, "birefringence_at_589_nm": 0.035, "abbe_number": 31, "onset_of_direct_absorption_at_1_per_μm_eV": 5.14, "onset_above_band_gap_eV": 0.23, "onset_of_direct_absorption_at_10_per_μm_eV": 5.5, "direct_absorption_at_589_nm_per_μm": 0, "efficiency_of_an_ideal_solar_cell_0.5_μm_thick_by_direct_absorption_percent": 0.0}, "structure": {"origin_choice": 2, "cell": {"a": 4.147, "c": 13.879}, "sites": [["Ba", "2c", 0.25, 0.25, 0.1024], ["Ba", "2c", 0.25, 0.25, 0.374], ["Sc", "2c", 0.25, 0.25, 0.7684], ["O", "2c", 0.25, 0.25, 0.9122], ["O", "4f", 0.75, 0.25, 0.2529], ["H", "2c", 0.25, 0.25, 0.5832]], "relaxed_in": "r²SCAN", "starting_structure": "a guess, made by putting other elements into another crystal's structure, and relaxing or resizing it with learned potentials"}, "ground_state": {"method": "r²SCAN", "program": "dft", "energy_above_hull_meV_per_atom": 0, "magnetic_order": "none"}, "notes_on_the_results": {"notes": ["Every transition is moved up by 0.88 eV, which makes the least direct gap 5.03 eV, as in HSE06. The band gap in HSE06 is 4.91 eV, and without phonons nothing is absorbed between the two.", "The transition across r²SCAN's least direct gap, at a point near k = (0.05, 0, 0), is forbidden or nearly so: its Kane energy 2|p|²/m is under 0.01 eV. The first transition at that point whose mean Kane energy is 1 eV or more lies 0.81 eV higher.", "Some polarisation reaches 1 per μm at 5.13 eV, and at 5.27 eV all of them do, a spread of 0.14 eV. By axis, it is first reached at 5.13 eV across c and 5.27 eV along c.", "Up to 12 eV, the mean ε₂, smoothed by 0.1 eV, has peaks of 4.2 at 5.8 eV, 4.7 at 6.6 eV, 5.7 at 7.5 eV and 4.5 at 9.9 eV.", "The onsets share the error of HSE06's gap. In our tests on crystals other than halides to which it gave 4 to 6 eV, HSE06 missed 14 measured band gaps by 0.4 eV on average, nearly always too narrow, and 28 edges of absorption by as much, either way."]}, "run_times": {"this_property": ["HSE06 single point with band energies (14 atoms, 36 k-points, bands at 7 k-points): 30 s on 16 vCPUs (Intel Xeon).", "r²SCAN single point with independent-particle optics (14 atoms, 64 k-points, 16-point k-mesh for the optics, 129 bands, k·p interpolation between the k-points): 61 s on 4 vCPUs (Intel Xeon).", "r²SCAN single point with independent-particle optics (14 atoms, 64 k-points, 1 k-point for the optics, 57 empty bands): 20 s on 4 vCPUs (Intel Xeon).", "Together these used 13 vCPU-minutes."]}}